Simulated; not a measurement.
{"material": "amorphous Be₀.₉Ca₀.₁O₁ on 4H-SiC", "family": "amorphous insulators on GaN and silicon carbide", "design": {"channel": "4H-SiC", "host": "Be", "guest": "Ca", "share": 0.1, "nitrogen": 0}, "what": "one periodic stack of amorphous Be₀.₉Ca₀.₁O₁ and 4H-SiC(0001), with two interfaces", "formula": "Be62Ca7C120H24O81Si120", "method": "Quenched from the melt with the learned potential PET-MAD, and partly relaxed in r²SCAN with the channel's inner planes held. The barriers use this stack's line-up, HSE06 edges for the channel, and dielectric-dependent PBE0 edges for the vibrating glass. The channel is two mirrored halves, whose backs are capped with hydrogen and face each other across a gap.", "check_against_measurements": {"summary": "Barriers for holes were compared with 18 photoemission values from three groups, mostly of simple oxides on GaN. A change of insulator within one group's values was 0.63 eV off, against 1.03 eV for predicting no change, but among the metal oxides alone it was hardly better than predicting no change. Barriers for electrons failed the same check (1.6 eV off, no better than no change), and oxynitrides, the interface's own dipole and the other properties are unchecked.", "properties": {"barrier for holes": {"bar": "missed, with an error in a change of 0.63 eV, where 0.5 was allowed and predicting no change gives 1.03", "least_change_taken_as_resolved": "0.65 eV"}}, "failed": {"barrier for electrons": "an error in a change of 1.63 eV, against a bar of 0.50 and 1.60 for predicting no change"}}, "known_limit": "Against 12 measured cases on GaN and SiC, ten of this method's conduction edges were within about 0.8 eV, as often high as low. MgO's was about 3 eV too low, and that of an oxide of Al and Ti 1.5 eV too high. So a change in the barrier for electrons between insulators was no better than predicting none.", "caveats": ["By our own rule, a cell is partly crystallised if its cations' strongest Bragg peak is over half a perfect crystal's. Glassy ones have 0.15 to 0.4 of it, and some lie between.", "The hybrid's gaps of these glasses can miss those of real films by about 2 eV either way. Silica's is 9.9 eV against a measured 8.9 (Afanas'ev and Stesmans, 2000), and MgO's barriers on GaN are 2.3 eV for holes and 0.1 for electrons, against a measured 1.2 and 2.8 (Supardan and colleagues, 2019)."], "quench_ps": 14.4, "partly_crystallised": false, "strongest_bragg_peak_of_the_cations": 0.214, "barriers_ev": {"electrons": 1.259, "holes": 3.331}, "r2scan_gap_at_one_k_point_ev": 2.276, "largest_force_left_ev_angstrom": 0.389, "structure_from_learned_potential": {"lattice_angstrom": [[9.228, 5.328, 0.0], [-9.228, 5.328, 0.0], [0.0, 0.0, 45.096]], "sites_fractional": [["Si", 0.9959, 0.4983, 0.6082], ["Si", 0.164, 0.8366, 0.6085], ["Si", 0.9934, 0.004, 0.6072], ["Si", 0.1579, 0.3332, 0.6075], ["Si", 0.338, 0.6768, 0.6076], ["Si", 0.3217, 0.1658, 0.6088], ["Si", 0.4942, 0.5059, 0.6076], ["Si", 0.6683, 0.8385, 0.6058], ["Si", 0.5011, 0.0053, 0.6055], ["Si", 0.6603, 0.3332, 0.6085], ["Si", 0.8234, 0.6678, 0.6103], ["Si", 0.8318, 0.1707, 0.6055], ["C", 0.165, 0.6697, 0.5953], ["C", 0.3306, 0.0033, 0.5943], ["C", 0.1616, 0.1688, 0.5932], ["C", 0.3266, 0.5028, 0.5944], ["C", 0.5013, 0.8392, 0.5924], ["C", 0.4924, 0.3346, 0.5954], ["C", 0.6628, 0.6683, 0.593], ["C", 0.831, 0.004, 0.5919], ["C", 0.6652, 0.171, 0.5927], ["C", 0.8294, 0.5029, 0.5955], ["C", 0.9949, 0.8343, 0.5955], ["C", 0.9971, 0.3366, 0.5923], ["Si", 0.1662, 0.667, 0.5525], ["Si", 0.3325, 0.0007, 0.552], ["Si", 0.166, 0.1671, 0.5517], ["Si", 0.332, 0.5004, 0.5521], ["Si", 0.5004, 0.8342, 0.5511], ["Si", 0.4984, 0.3333, 0.5526], ["Si", 0.6665, 0.6667, 0.5517], ["Si", 0.8332, 0.0006, 0.551], ["Si", 0.6666, 0.1676, 0.5513], ["Si", 0.8325, 0.5007, 0.5528], ["Si", 0.9987, 0.833, 0.5527], ["Si", 0.9998, 0.334, 0.5513], ["C", 0.1667, 0.5, 0.538], ["C", 0.3333, 0.8333, 0.538], ["C", 0.1667, 1.0, 0.538], ["C", 0.3333, 0.3333, 0.538], ["C", 0.5, 0.6667, 0.538], ["C", 0.5, 0.1667, 0.538], ["C", 0.6667, 0.5, 0.538], ["C", 0.8333, 0.8333, 0.538], ["C", 0.6667, 1.0, 0.538], ["C", 0.8333, 0.3333, 0.538], ["C", 0.0, 0.6667, 0.538], ["C", 0.0, 0.1667, 0.538], ["Si", 0.1667, 0.5, 0.496], ["Si", 0.3333, 0.8333, 0.496], ["Si", 0.1667, 1.0, 0.496], ["Si", 0.3333, 0.3333, 0.496], ["Si", 0.5, 0.6667, 0.496], ["Si", 0.5, 0.1667, 0.496], ["Si", 0.6667, 0.5, 0.496], ["Si", 0.8333, 0.8333, 0.496], ["Si", 0.6667, 1.0, 0.496], ["Si", 0.8333, 0.3333, 0.496], ["Si", 0.0, 0.6667, 0.496], ["Si", 0.0, 0.1667, 0.496], ["C", 0.1667, 0.6667, 0.482], ["C", 0.3333, 0.0, 0.482], ["C", 0.1667, 0.1667, 0.482], ["C", 0.3333, 0.5, 0.482], ["C", 0.5, 0.8333, 0.482], ["C", 0.5, 0.3333, 0.482], ["C", 0.6667, 0.6667, 0.482], ["C", 0.8333, 0.0, 0.482], ["C", 0.6667, 0.1667, 0.482], ["C", 0.8333, 0.5, 0.482], ["C", 0.0, 0.8333, 0.482], ["C", 0.0, 0.3333, 0.482], ["Si", 0.1667, 0.6667, 0.4402], ["Si", 0.3333, 0.0, 0.4402], ["Si", 0.1667, 0.1667, 0.4402], ["Si", 0.3333, 0.5, 0.4402], ["Si", 0.5, 0.8333, 0.4402], ["Si", 0.5, 0.3333, 0.4402], ["Si", 0.6667, 0.6667, 0.4402], ["Si", 0.8333, 0.0, 0.4402], ["Si", 0.6667, 0.1667, 0.4402], ["Si", 0.8333, 0.5, 0.4402], ["Si", 0.0, 0.8333, 0.4402], ["Si", 0.0, 0.3333, 0.4402], ["C", 1.0, 0.5, 0.4263], ["C", 0.1667, 0.8333, 0.4263], ["C", 0.0, 0.0, 0.4263], ["C", 0.1667, 0.3333, 0.4263], ["C", 0.3333, 0.6667, 0.4263], ["C", 0.3333, 0.1667, 0.4263], ["C", 0.5, 0.5, 0.4263], ["C", 0.6667, 0.8333, 0.4263], ["C", 0.5, 1.0, 0.4263], ["C", 0.6667, 0.3333, 0.4263], ["C", 0.8333, 0.6667, 0.4263], ["C", 0.8333, 0.1667, 0.4263], ["Si", 1.0, 0.5, 0.3843], ["Si", 0.1667, 0.8333, 0.3843], ["Si", 0.0, 0.0, 0.3843], ["Si", 0.1667, 0.3333, 0.3843], ["Si", 0.3333, 0.6667, 0.3843], ["Si", 0.3333, 0.1667, 0.3843], ["Si", 0.5, 0.5, 0.3843], ["Si", 0.6667, 0.8333, 0.3843], ["Si", 0.5, 1.0, 0.3843], ["Si", 0.6667, 0.3333, 0.3843], ["Si", 0.8333, 0.6667, 0.3843], ["Si", 0.8333, 0.1667, 0.3843], ["C", 0.1667, 0.6667, 0.3704], ["C", 0.3333, 0.0, 0.3704], ["C", 0.1667, 0.1667, 0.3704], ["C", 0.3333, 0.5, 0.3704], ["C", 0.5, 0.8333, 0.3704], ["C", 0.5, 0.3333, 0.3704], ["C", 0.6667, 0.6667, 0.3704], ["C", 0.8333, 0.0, 0.3704], ["C", 0.6667, 0.1667, 0.3704], ["C", 0.8333, 0.5, 0.3704], ["C", 0.0, 0.8333, 0.3704], ["C", 0.0, 0.3333, 0.3704], ["H", 0.1667, 0.6667, 0.3466], ["H", 0.3333, 0.0, 0.3466], ["H", 0.1667, 0.1667, 0.3466], ["H", 0.3333, 0.5, 0.3466], ["H", 0.5, 0.8333, 0.3466], ["H", 0.5, 0.3333, 0.3466], ["H", 0.6667, 0.6667, 0.3466], ["H", 0.8333, 0.0, 0.3466], ["H", 0.6667, 0.1667, 0.3466], ["H", 0.8333, 0.5, 0.3466], ["H", 0.0, 0.8333, 0.3466], ["H", 0.0, 0.3333, 0.3466], ["Si", 0.0012, 0.4969, 0.999], ["Si", 0.1658, 0.8383, 0.9993], ["Si", 0.9994, 0.002, 0.002], ["Si", 0.1706, 0.3368, 0.0008], ["Si", 0.3438, 0.6742, 0.9975], ["Si", 0.3355, 0.1732, 0.9987], ["Si", 0.5011, 0.5016, 0.0005], ["Si", 0.6697, 0.8399, 0.0003], ["Si", 0.5015, 0.0031, 0.9984], ["Si", 0.6729, 0.3472, 0.9973], ["Si", 0.8414, 0.6732, 0.0015], ["Si", 0.8369, 0.1687, 0.0006], ["C", 0.1707, 0.6696, 0.011], ["C", 0.3355, 0.0044, 0.0125], ["C", 0.1683, 0.1687, 0.0142], ["C", 0.3366, 0.5064, 0.0141], ["C", 0.5032, 0.8385, 0.0138], ["C", 0.5032, 0.3361, 0.0138], ["C", 0.67, 0.671, 0.013], ["C", 0.8337, 0.003, 0.0152], ["C", 0.6689, 0.1735, 0.0114], ["C", 0.839, 0.5048, 0.0141], ["C", 0.0033, 0.838, 0.0156], ["C", 0.0023, 0.3342, 0.0145], ["Si", 0.1676, 0.667, 0.0546], ["Si", 0.3338, 0.001, 0.0551], ["Si", 0.1673, 0.1671, 0.0559], ["Si", 0.3338, 0.5017, 0.0557], ["Si", 0.5001, 0.8339, 0.0556], ["Si", 0.5007, 0.3334, 0.0555], ["Si", 0.6669, 0.6673, 0.0556], ["Si", 0.8331, 0.0005, 0.0564], ["Si", 0.6667, 0.1682, 0.0547], ["Si", 0.8342, 0.5003, 0.0557], ["Si", 0.0008, 0.8339, 0.0566], ["Si", 0.0003, 0.3334, 0.056], ["C", 0.1667, 0.5, 0.0697], ["C", 0.3333, 0.8333, 0.0697], ["C", 0.1667, 1.0, 0.0697], ["C", 0.3333, 0.3333, 0.0697], ["C", 0.5, 0.6667, 0.0697], ["C", 0.5, 0.1667, 0.0697], ["C", 0.6667, 0.5, 0.0697], ["C", 0.8333, 0.8333, 0.0697], ["C", 0.6667, 1.0, 0.0697], ["C", 0.8333, 0.3333, 0.0697], ["C", 0.0, 0.6667, 0.0697], ["C", 0.0, 0.1667, 0.0697], ["Si", 0.1667, 0.5, 0.1117], ["Si", 0.3333, 0.8333, 0.1117], ["Si", 0.1667, 1.0, 0.1117], ["Si", 0.3333, 0.3333, 0.1117], ["Si", 0.5, 0.6667, 0.1117], ["Si", 0.5, 0.1667, 0.1117], ["Si", 0.6667, 0.5, 0.1117], ["Si", 0.8333, 0.8333, 0.1117], ["Si", 0.6667, 1.0, 0.1117], ["Si", 0.8333, 0.3333, 0.1117], ["Si", 0.0, 0.6667, 0.1117], ["Si", 0.0, 0.1667, 0.1117], ["C", 0.1667, 0.6667, 0.1257], ["C", 0.3333, 0.0, 0.1257], ["C", 0.1667, 0.1667, 0.1257], ["C", 0.3333, 0.5, 0.1257], ["C", 0.5, 0.8333, 0.1257], ["C", 0.5, 0.3333, 0.1257], ["C", 0.6667, 0.6667, 0.1257], ["C", 0.8333, 0.0, 0.1257], ["C", 0.6667, 0.1667, 0.1257], ["C", 0.8333, 0.5, 0.1257], ["C", 0.0, 0.8333, 0.1257], ["C", 0.0, 0.3333, 0.1257], ["Si", 0.1667, 0.6667, 0.1675], ["Si", 0.3333, 0.0, 0.1675], ["Si", 0.1667, 0.1667, 0.1675], ["Si", 0.3333, 0.5, 0.1675], ["Si", 0.5, 0.8333, 0.1675], ["Si", 0.5, 0.3333, 0.1675], ["Si", 0.6667, 0.6667, 0.1675], ["Si", 0.8333, 0.0, 0.1675], ["Si", 0.6667, 0.1667, 0.1675], ["Si", 0.8333, 0.5, 0.1675], ["Si", 0.0, 0.8333, 0.1675], ["Si", 0.0, 0.3333, 0.1675], ["C", 1.0, 0.5, 0.1813], ["C", 0.1667, 0.8333, 0.1813], ["C", 0.0, 0.0, 0.1813], ["C", 0.1667, 0.3333, 0.1813], ["C", 0.3333, 0.6667, 0.1813], ["C", 0.3333, 0.1667, 0.1813], ["C", 0.5, 0.5, 0.1813], ["C", 0.6667, 0.8333, 0.1813], ["C", 0.5, 1.0, 0.1813], ["C", 0.6667, 0.3333, 0.1813], ["C", 0.8333, 0.6667, 0.1813], ["C", 0.8333, 0.1667, 0.1813], ["Si", 1.0, 0.5, 0.2233], ["Si", 0.1667, 0.8333, 0.2233], ["Si", 0.0, 0.0, 0.2233], ["Si", 0.1667, 0.3333, 0.2233], ["Si", 0.3333, 0.6667, 0.2233], ["Si", 0.3333, 0.1667, 0.2233], ["Si", 0.5, 0.5, 0.2233], ["Si", 0.6667, 0.8333, 0.2233], ["Si", 0.5, 1.0, 0.2233], ["Si", 0.6667, 0.3333, 0.2233], ["Si", 0.8333, 0.6667, 0.2233], ["Si", 0.8333, 0.1667, 0.2233], ["C", 0.1667, 0.6667, 0.2373], ["C", 0.3333, 0.0, 0.2373], ["C", 0.1667, 0.1667, 0.2373], ["C", 0.3333, 0.5, 0.2373], ["C", 0.5, 0.8333, 0.2373], ["C", 0.5, 0.3333, 0.2373], ["C", 0.6667, 0.6667, 0.2373], ["C", 0.8333, 0.0, 0.2373], ["C", 0.6667, 0.1667, 0.2373], ["C", 0.8333, 0.5, 0.2373], ["C", 0.0, 0.8333, 0.2373], ["C", 0.0, 0.3333, 0.2373], ["H", 0.1667, 0.6667, 0.261], ["H", 0.3333, 0.0, 0.261], ["H", 0.1667, 0.1667, 0.261], ["H", 0.3333, 0.5, 0.261], ["H", 0.5, 0.8333, 0.261], ["H", 0.5, 0.3333, 0.261], ["H", 0.6667, 0.6667, 0.261], ["H", 0.8333, 0.0, 0.261], ["H", 0.6667, 0.1667, 0.261], ["H", 0.8333, 0.5, 0.261], ["H", 0.0, 0.8333, 0.261], ["H", 0.0, 0.3333, 0.261], ["O", 0.7584, 0.1154, 0.8795], ["O", 0.6292, 0.0346, 0.7366], ["Be", 0.916, 0.3926, 0.8332], ["Be", 0.7777, 0.552, 0.7299], ["Be", 0.8955, 0.3715, 0.7182], ["O", 0.8415, 0.1715, 0.6419], ["O", 0.4849, 0.5736, 0.8238], ["Be", 0.1297, 0.9774, 0.8201], ["O", 0.9793, 0.5231, 0.8118], ["Be", 0.0253, 0.0923, 0.753], ["Be", 0.1592, 0.4347, 0.8494], ["O", 0.1046, 0.1581, 0.693], ["Be", 0.43, 0.8606, 0.6598], ["O", 0.7987, 0.6661, 0.6466], ["Be", 0.9097, 0.7473, 0.9021], ["O", 0.8606, 0.686, 0.965], ["O", 0.2422, 0.7475, 0.8129], ["O", 0.9668, 0.3277, 0.915], ["O", 0.255, 0.0699, 0.8468], ["Be", 0.2464, 0.3337, 0.8919], ["O", 0.2249, 0.9881, 0.6959], ["Be", 0.0856, 0.7295, 0.804], ["Be", 0.1526, 0.5741, 0.8034], ["Be", 0.3134, 0.7, 0.7075], ["O", 0.2796, 0.4739, 0.8726], ["O", 0.4214, 0.8711, 0.6939], ["Be", 0.5287, 0.085, 0.7549], ["O", 0.5376, 0.9502, 0.8188], ["Be", 0.3476, 0.2084, 0.8205], ["O", 0.5266, 0.1557, 0.8624], ["O", 0.9835, 0.0225, 0.6433], ["O", 0.9926, 0.4636, 0.9632], ["O", 0.7601, 0.6039, 0.9159], ["Be", 0.8215, 0.0066, 0.6559], ["O", 0.7355, 0.5988, 0.8214], ["Ca", 0.3192, 0.0036, 0.9332], ["O", 0.6068, 0.1778, 0.7812], ["Be", 0.4393, 0.5838, 0.8584], ["O", 0.1922, 0.3996, 0.7324], ["O", 0.8492, 0.1593, 0.9638], ["O", 0.4954, 0.5352, 0.6432], ["Be", 0.7417, 0.7451, 0.7482], ["O", 0.0685, 0.7382, 0.769], ["Be", 0.4078, 0.6006, 0.6663], ["Be", 0.7536, 0.9863, 0.7204], ["O", 0.3675, 0.007, 0.7449], ["O", 0.8457, 0.4808, 0.712], ["Be", 0.285, 0.9062, 0.7159], ["O", 0.2567, 0.2879, 0.826], ["O", 0.145, 0.8508, 0.9635], ["Be", 0.1576, 0.4194, 0.7003], ["O", 0.6213, 0.4667, 0.7437], ["O", 0.5072, 0.0089, 0.6426], ["Be", 0.9199, 0.2617, 0.885], ["O", 0.4876, 0.4865, 0.9649], ["O", 0.1672, 0.5552, 0.7668], ["Be", 0.5862, 0.2583, 0.8364], ["Be", 0.5454, 0.022, 0.707], ["Be", 0.8829, 0.7126, 0.8366], ["O", 0.4605, 0.7688, 0.8574], ["Ca", 0.9944, 0.6477, 0.677], ["O", 0.9929, 0.4754, 0.6443], ["O", 0.7396, 0.2661, 0.8316], ["O", 0.9946, 0.3537, 0.8564], ["Be", 0.1226, 0.1638, 0.6584], ["Be", 0.7652, 0.5398, 0.9472], ["O", 0.4921, 0.983, 0.9619], ["O", 0.5555, 0.6658, 0.686], ["Be", 0.8558, 0.0067, 0.8142], ["O", 0.8061, 0.0312, 0.6885], ["O", 0.0224, 0.8904, 0.9162], ["Be", 0.6586, 0.6876, 0.8108], ["O", 0.9008, 0.095, 0.7374], ["Be", 0.831, 0.1611, 0.7599], ["Be", 0.2568, 0.316, 0.7517], ["Be", 0.2265, 0.9911, 0.6623], ["O", 0.6935, 0.3879, 0.9619], ["Be", 0.5222, 0.8596, 0.9492], ["Be", 0.1448, 0.1818, 0.8019], ["Be", 0.302, 0.5436, 0.7515], ["Be", 0.3799, 0.8194, 0.8301], ["O", 0.5667, 0.5509, 0.8719], ["O", 0.2685, 0.5604, 0.6862], ["Be", 0.1529, 0.1499, 0.8514], ["O", 0.1875, 0.3411, 0.9652], ["O", 0.379, 0.7137, 0.6431], ["Be", 0.7203, 0.9952, 0.9033], ["Be", 0.006, 0.0285, 0.9054], ["Be", 0.718, 0.5981, 0.8826], ["Be", 0.4491, 0.8555, 0.8867], ["Be", 0.14, 0.6727, 0.7509], ["Be", 0.6736, 0.1637, 0.8615], ["O", 0.2091, 0.4857, 0.8179], ["Be", 0.3315, 0.4543, 0.8097], ["O", 0.0825, 0.986, 0.7456], ["O", 0.0247, 0.8137, 0.8204], ["O", 0.6732, 0.8636, 0.9634], ["Ca", 0.5566, 0.8447, 0.7719], ["O", 0.245, 0.096, 0.7933], ["Be", 0.539, 0.5207, 0.7642], ["O", 0.1064, 0.2323, 0.7725], ["O", 0.3349, 0.3888, 0.9193], ["Be", 0.2696, 0.0772, 0.7587], ["O", 0.1316, 0.3115, 0.6439], ["O", 0.5173, 0.3348, 0.8226], ["O", 0.687, 0.8297, 0.7315], ["O", 0.9838, 0.3266, 0.6936], ["O", 0.7959, 0.0862, 0.7922], ["Be", 0.8415, 0.0019, 0.9514], ["Ca", 0.1861, 0.4999, 0.9319], ["O", 0.8684, 0.7071, 0.87], ["Be", 0.6527, 0.6838, 0.6573], ["O", 0.9069, 0.3278, 0.7515], ["Be", 0.5971, 0.8653, 0.8369], ["Be", 0.5746, 0.4972, 0.8364], ["O", 0.9708, 0.9781, 0.9659], ["Ca", 0.7545, 0.425, 0.7873], ["Ca", 0.5422, 0.6167, 0.9247], ["O", 0.1711, 0.8458, 0.6451], ["Be", 0.6669, 0.1138, 0.8044], ["O", 0.642, 0.6792, 0.7756], ["O", 0.3758, 0.6942, 0.9603], ["Ca", 0.4985, 0.3138, 0.7034], ["O", 0.6915, 0.848, 0.642], ["Be", 0.9782, 0.3257, 0.6569], ["O", 0.3476, 0.9173, 0.8863], ["Be", 0.9164, 0.3096, 0.9465], ["Be", 0.073, 0.3799, 0.758], ["O", 0.3739, 0.457, 0.7714], ["Be", 0.0088, 0.817, 0.7508], ["O", 0.7229, 0.8536, 0.8237], ["O", 0.2776, 0.1413, 0.6454], ["O", 0.0203, 0.0606, 0.8232], ["O", 0.1844, 0.7281, 0.7186], ["Be", 0.9557, 0.153, 0.7019], ["Be", 0.3632, 0.0384, 0.8654], ["Be", 0.5937, 0.165, 0.6598], ["O", 0.3325, 0.1893, 0.9624], ["O", 0.5712, 0.16, 0.6926], ["O", 0.6422, 0.307, 0.6439], ["O", 0.4105, 0.6847, 0.7347], ["Be", 0.001, 0.8524, 0.9518], ["O", 0.1196, 0.1673, 0.8847], ["O", 0.3038, 0.2142, 0.7356], ["Be", 0.176, 0.0879, 0.7133], ["Be", 0.5473, 0.7236, 0.7153], ["Be", 0.3335, 0.3403, 0.9517], ["O", 0.8592, 0.7168, 0.7364], ["O", 0.5564, 0.8705, 0.9124], ["O", 0.8537, 0.9993, 0.9165]]}, "structure_after_r2scan": {"lattice_angstrom": [[9.228, 5.328, 0.0], [-9.228, 5.328, 0.0], [0.0, 0.0, 45.096]], "sites_fractional": [["Si", 0.9986, 0.495, 0.6085], ["Si", 0.1644, 0.833, 0.6087], ["Si", 0.9954, 0.9994, 0.6058], ["Si", 0.1586, 0.3283, 0.607], ["Si", 0.3393, 0.6735, 0.6082], ["Si", 0.3239, 0.1623, 0.6081], ["Si", 0.4939, 0.5001, 0.607], ["Si", 0.6677, 0.8322, 0.6052], ["Si", 0.5038, 0.0018, 0.6068], ["Si", 0.6605, 0.3276, 0.6101], ["Si", 0.8243, 0.6623, 0.61], ["Si", 0.8295, 0.1684, 0.6059], ["C", 0.1663, 0.6668, 0.5956], ["C", 0.3326, 0.9994, 0.5948], ["C", 0.1632, 0.1653, 0.5927], ["C", 0.3268, 0.4993, 0.5945], ["C", 0.5018, 0.8355, 0.5926], ["C", 0.4946, 0.331, 0.5957], ["C", 0.663, 0.6633, 0.5927], ["C", 0.8311, 0.0016, 0.5925], ["C", 0.6643, 0.1676, 0.5927], ["C", 0.8302, 0.4977, 0.5961], ["C", 0.9954, 0.83, 0.5951], ["C", 0.9971, 0.3322, 0.5925], ["Si", 0.1666, 0.6666, 0.5526], ["Si", 0.3333, 1.0, 0.5522], ["Si", 0.1663, 0.1666, 0.5513], ["Si", 0.3317, 0.5, 0.5521], ["Si", 0.5004, 0.8338, 0.5513], ["Si", 0.4992, 0.3326, 0.5526], ["Si", 0.6665, 0.6658, 0.5515], ["Si", 0.8329, 0.0006, 0.5511], ["Si", 0.6663, 0.167, 0.5515], ["Si", 0.8325, 0.4995, 0.553], ["Si", 0.9988, 0.8319, 0.5524], ["Si", 0.9995, 0.3332, 0.5513], ["C", 0.1667, 0.5, 0.538], ["C", 0.3333, 0.8333, 0.538], ["C", 0.1667, 1.0, 0.538], ["C", 0.3333, 0.3333, 0.538], ["C", 0.5, 0.6667, 0.538], ["C", 0.5, 0.1667, 0.538], ["C", 0.6667, 0.5, 0.538], ["C", 0.8333, 0.8333, 0.538], ["C", 0.6667, 1.0, 0.538], ["C", 0.8333, 0.3333, 0.538], ["C", 0.0, 0.6667, 0.538], ["C", 0.0, 0.1667, 0.538], ["Si", 0.1667, 0.5, 0.496], ["Si", 0.3333, 0.8333, 0.496], ["Si", 0.1667, 1.0, 0.496], ["Si", 0.3333, 0.3333, 0.496], ["Si", 0.5, 0.6667, 0.496], ["Si", 0.5, 0.1667, 0.496], ["Si", 0.6667, 0.5, 0.496], ["Si", 0.8333, 0.8333, 0.496], ["Si", 0.6667, 1.0, 0.496], ["Si", 0.8333, 0.3333, 0.496], ["Si", 0.0, 0.6667, 0.496], ["Si", 0.0, 0.1667, 0.496], ["C", 0.1667, 0.6667, 0.482], ["C", 0.3333, 0.0, 0.482], ["C", 0.1667, 0.1667, 0.482], ["C", 0.3333, 0.5, 0.482], ["C", 0.5, 0.8333, 0.482], ["C", 0.5, 0.3333, 0.482], ["C", 0.6667, 0.6667, 0.482], ["C", 0.8333, 0.0, 0.482], ["C", 0.6667, 0.1667, 0.482], ["C", 0.8333, 0.5, 0.482], ["C", 0.0, 0.8333, 0.482], ["C", 0.0, 0.3333, 0.482], ["Si", 0.1667, 0.6667, 0.4402], ["Si", 0.3333, 0.0, 0.4402], ["Si", 0.1667, 0.1667, 0.4402], ["Si", 0.3333, 0.5, 0.4402], ["Si", 0.5, 0.8333, 0.4402], ["Si", 0.5, 0.3333, 0.4402], ["Si", 0.6667, 0.6667, 0.4402], ["Si", 0.8333, 0.0, 0.4402], ["Si", 0.6667, 0.1667, 0.4402], ["Si", 0.8333, 0.5, 0.4402], ["Si", 0.0, 0.8333, 0.4402], ["Si", 0.0, 0.3333, 0.4402], ["C", 1.0, 0.5, 0.4263], ["C", 0.1667, 0.8333, 0.4263], ["C", 0.0, 0.0, 0.4263], ["C", 0.1667, 0.3333, 0.4263], ["C", 0.3333, 0.6667, 0.4263], ["C", 0.3333, 0.1667, 0.4263], ["C", 0.5, 0.5, 0.4263], ["C", 0.6667, 0.8333, 0.4263], ["C", 0.5, 1.0, 0.4263], ["C", 0.6667, 0.3333, 0.4263], ["C", 0.8333, 0.6667, 0.4263], ["C", 0.8333, 0.1667, 0.4263], ["Si", 1.0, 0.5, 0.3843], ["Si", 0.1667, 0.8333, 0.3843], ["Si", 0.0, 0.0, 0.3843], ["Si", 0.1667, 0.3333, 0.3843], ["Si", 0.3333, 0.6667, 0.3843], ["Si", 0.3333, 0.1667, 0.3843], ["Si", 0.5, 0.5, 0.3843], ["Si", 0.6667, 0.8333, 0.3843], ["Si", 0.5, 1.0, 0.3843], ["Si", 0.6667, 0.3333, 0.3843], ["Si", 0.8333, 0.6667, 0.3843], ["Si", 0.8333, 0.1667, 0.3843], ["C", 0.1667, 0.6667, 0.3704], ["C", 0.3333, 0.0, 0.3704], ["C", 0.1667, 0.1667, 0.3704], ["C", 0.3333, 0.5, 0.3704], ["C", 0.5, 0.8333, 0.3704], ["C", 0.5, 0.3333, 0.3704], ["C", 0.6667, 0.6667, 0.3704], ["C", 0.8333, 0.0, 0.3704], ["C", 0.6667, 0.1667, 0.3704], ["C", 0.8333, 0.5, 0.3704], ["C", 0.0, 0.8333, 0.3704], ["C", 0.0, 0.3333, 0.3704], ["H", 0.1667, 0.6667, 0.3466], ["H", 0.3333, 0.0, 0.3466], ["H", 0.1667, 0.1667, 0.3466], ["H", 0.3333, 0.5, 0.3466], ["H", 0.5, 0.8333, 0.3466], ["H", 0.5, 0.3333, 0.3466], ["H", 0.6667, 0.6667, 0.3466], ["H", 0.8333, 0.0, 0.3466], ["H", 0.6667, 0.1667, 0.3466], ["H", 0.8333, 0.5, 0.3466], ["H", 0.0, 0.8333, 0.3466], ["H", 0.0, 0.3333, 0.3466], ["Si", 0.0013, 0.4947, 0.9991], ["Si", 0.1654, 0.836, 0.9995], ["Si", 0.9996, 0.9995, 0.002], ["Si", 0.1705, 0.3346, 0.0013], ["Si", 0.3436, 0.6717, 0.9981], ["Si", 0.3356, 0.1713, 0.9993], ["Si", 0.501, 0.4992, 0.0012], ["Si", 0.6698, 0.8374, 0.0008], ["Si", 0.5016, 0.0006, 0.9988], ["Si", 0.6725, 0.3432, 0.9982], ["Si", 0.8403, 0.6702, 0.0019], ["Si", 0.8369, 0.1664, 0.0006], ["C", 0.1704, 0.6677, 0.011], ["C", 0.3355, 0.0023, 0.0125], ["C", 0.1678, 0.1662, 0.0144], ["C", 0.3365, 0.5042, 0.0145], ["C", 0.5034, 0.8364, 0.0142], ["C", 0.5033, 0.3341, 0.0142], ["C", 0.6698, 0.6689, 0.0134], ["C", 0.8344, 0.0011, 0.0152], ["C", 0.669, 0.1706, 0.0117], ["C", 0.8391, 0.5025, 0.0142], ["C", 0.0029, 0.8356, 0.0156], ["C", 0.0022, 0.3321, 0.0146], ["Si", 0.1674, 0.6665, 0.0546], ["Si", 0.3338, 0.0006, 0.0551], ["Si", 0.1669, 0.1664, 0.0559], ["Si", 0.3337, 0.5013, 0.0558], ["Si", 0.5002, 0.8335, 0.0557], ["Si", 0.5006, 0.3329, 0.0556], ["Si", 0.6669, 0.667, 0.0557], ["Si", 0.8333, 0.0003, 0.0564], ["Si", 0.6667, 0.1676, 0.0548], ["Si", 0.8343, 0.5, 0.0558], ["Si", 0.0007, 0.8336, 0.0566], ["Si", 0.0002, 0.333, 0.056], ["C", 0.1667, 0.5, 0.0697], ["C", 0.3333, 0.8333, 0.0697], ["C", 0.1667, 1.0, 0.0697], ["C", 0.3333, 0.3333, 0.0697], ["C", 0.5, 0.6667, 0.0697], ["C", 0.5, 0.1667, 0.0697], ["C", 0.6667, 0.5, 0.0697], ["C", 0.8333, 0.8333, 0.0697], ["C", 0.6667, 1.0, 0.0697], ["C", 0.8333, 0.3333, 0.0697], ["C", 0.0, 0.6667, 0.0697], ["C", 0.0, 0.1667, 0.0697], ["Si", 0.1667, 0.5, 0.1117], ["Si", 0.3333, 0.8333, 0.1117], ["Si", 0.1667, 1.0, 0.1117], ["Si", 0.3333, 0.3333, 0.1117], ["Si", 0.5, 0.6667, 0.1117], ["Si", 0.5, 0.1667, 0.1117], ["Si", 0.6667, 0.5, 0.1117], ["Si", 0.8333, 0.8333, 0.1117], ["Si", 0.6667, 1.0, 0.1117], ["Si", 0.8333, 0.3333, 0.1117], ["Si", 0.0, 0.6667, 0.1117], ["Si", 0.0, 0.1667, 0.1117], ["C", 0.1667, 0.6667, 0.1257], ["C", 0.3333, 0.0, 0.1257], ["C", 0.1667, 0.1667, 0.1257], ["C", 0.3333, 0.5, 0.1257], ["C", 0.5, 0.8333, 0.1257], ["C", 0.5, 0.3333, 0.1257], ["C", 0.6667, 0.6667, 0.1257], ["C", 0.8333, 0.0, 0.1257], ["C", 0.6667, 0.1667, 0.1257], ["C", 0.8333, 0.5, 0.1257], ["C", 0.0, 0.8333, 0.1257], ["C", 0.0, 0.3333, 0.1257], ["Si", 0.1667, 0.6667, 0.1675], ["Si", 0.3333, 0.0, 0.1675], ["Si", 0.1667, 0.1667, 0.1675], ["Si", 0.3333, 0.5, 0.1675], ["Si", 0.5, 0.8333, 0.1675], ["Si", 0.5, 0.3333, 0.1675], ["Si", 0.6667, 0.6667, 0.1675], ["Si", 0.8333, 0.0, 0.1675], ["Si", 0.6667, 0.1667, 0.1675], ["Si", 0.8333, 0.5, 0.1675], ["Si", 0.0, 0.8333, 0.1675], ["Si", 0.0, 0.3333, 0.1675], ["C", 1.0, 0.5, 0.1813], ["C", 0.1667, 0.8333, 0.1813], ["C", 0.0, 0.0, 0.1813], ["C", 0.1667, 0.3333, 0.1813], ["C", 0.3333, 0.6667, 0.1813], ["C", 0.3333, 0.1667, 0.1813], ["C", 0.5, 0.5, 0.1813], ["C", 0.6667, 0.8333, 0.1813], ["C", 0.5, 1.0, 0.1813], ["C", 0.6667, 0.3333, 0.1813], ["C", 0.8333, 0.6667, 0.1813], ["C", 0.8333, 0.1667, 0.1813], ["Si", 1.0, 0.5, 0.2233], ["Si", 0.1667, 0.8333, 0.2233], ["Si", 0.0, 0.0, 0.2233], ["Si", 0.1667, 0.3333, 0.2233], ["Si", 0.3333, 0.6667, 0.2233], ["Si", 0.3333, 0.1667, 0.2233], ["Si", 0.5, 0.5, 0.2233], ["Si", 0.6667, 0.8333, 0.2233], ["Si", 0.5, 1.0, 0.2233], ["Si", 0.6667, 0.3333, 0.2233], ["Si", 0.8333, 0.6667, 0.2233], ["Si", 0.8333, 0.1667, 0.2233], ["C", 0.1667, 0.6667, 0.2373], ["C", 0.3333, 0.0, 0.2373], ["C", 0.1667, 0.1667, 0.2373], ["C", 0.3333, 0.5, 0.2373], ["C", 0.5, 0.8333, 0.2373], ["C", 0.5, 0.3333, 0.2373], ["C", 0.6667, 0.6667, 0.2373], ["C", 0.8333, 0.0, 0.2373], ["C", 0.6667, 0.1667, 0.2373], ["C", 0.8333, 0.5, 0.2373], ["C", 0.0, 0.8333, 0.2373], ["C", 0.0, 0.3333, 0.2373], ["H", 0.1667, 0.6667, 0.261], ["H", 0.3333, 0.0, 0.261], ["H", 0.1667, 0.1667, 0.261], ["H", 0.3333, 0.5, 0.261], ["H", 0.5, 0.8333, 0.261], ["H", 0.5, 0.3333, 0.261], ["H", 0.6667, 0.6667, 0.261], ["H", 0.8333, 0.0, 0.261], ["H", 0.6667, 0.1667, 0.261], ["H", 0.8333, 0.5, 0.261], ["H", 0.0, 0.8333, 0.261], ["H", 0.0, 0.3333, 0.261], ["O", 0.7517, 0.1142, 0.8823], ["O", 0.6414, 0.0198, 0.7423], ["Be", 0.919, 0.3442, 0.8313], ["Be", 0.7828, 0.5232, 0.7274], ["Be", 0.854, 0.3127, 0.7121], ["O", 0.8281, 0.1813, 0.6427], ["O", 0.4943, 0.5391, 0.8238], ["Be", 0.1261, 0.9526, 0.8221], ["O", 0.9786, 0.4718, 0.8098], ["Be", 0.0374, 0.068, 0.7518], ["Be", 0.1665, 0.4078, 0.8477], ["O", 0.1188, 0.1414, 0.6917], ["Be", 0.4574, 0.8597, 0.6608], ["O", 0.799, 0.6568, 0.6464], ["Be", 0.9052, 0.726, 0.9021], ["O", 0.8584, 0.6798, 0.9653], ["O", 0.2489, 0.7255, 0.8124], ["O", 0.9722, 0.3248, 0.915], ["O", 0.2506, 0.0461, 0.8479], ["Be", 0.247, 0.3151, 0.8935], ["O", 0.2785, 0.005, 0.6942], ["Be", 0.1217, 0.7439, 0.8019], ["Be", 0.1499, 0.5462, 0.8028], ["Be", 0.3264, 0.6853, 0.7076], ["O", 0.2879, 0.441, 0.8703], ["O", 0.4564, 0.8741, 0.6956], ["Be", 0.5303, 0.055, 0.7589], ["O", 0.5473, 0.9063, 0.8136], ["Be", 0.3487, 0.1798, 0.8205], ["O", 0.5111, 0.0868, 0.8499], ["O", 0.9874, 0.0119, 0.6423], ["O", 0.9938, 0.4608, 0.9632], ["O", 0.7554, 0.5883, 0.9168], ["Be", 0.8312, 0.9582, 0.6557], ["O", 0.7461, 0.5634, 0.8208], ["Ca", 0.3235, 0.0037, 0.9344], ["O", 0.5946, 0.1406, 0.7871], ["Be", 0.4449, 0.5159, 0.858], ["O", 0.1878, 0.3753, 0.732], ["O", 0.8501, 0.1559, 0.9638], ["O", 0.4943, 0.5239, 0.6427], ["Be", 0.7491, 0.7039, 0.7485], ["O", 0.0917, 0.7346, 0.7682], ["Be", 0.4113, 0.589, 0.6657], ["Be", 0.8031, 0.9365, 0.7168], ["O", 0.381, 0.9958, 0.7451], ["O", 0.8471, 0.4556, 0.7082], ["Be", 0.3201, 0.9048, 0.7145], ["O", 0.2605, 0.2621, 0.8251], ["O", 0.1442, 0.8486, 0.9637], ["Be", 0.16, 0.401, 0.6997], ["O", 0.627, 0.4394, 0.7416], ["O", 0.5252, 0.0055, 0.6436], ["Be", 0.9184, 0.2499, 0.8858], ["O", 0.4885, 0.4843, 0.9655], ["O", 0.1666, 0.5367, 0.7647], ["Be", 0.5703, 0.1842, 0.8208], ["Be", 0.6011, 0.0165, 0.7086], ["Be", 0.8916, 0.6755, 0.837], ["O", 0.4668, 0.7722, 0.8583], ["Ca", 0.0033, 0.6349, 0.6769], ["O", 0.0037, 0.4727, 0.6445], ["O", 0.7497, 0.2229, 0.8292], ["O", 0.0032, 0.323, 0.8562], ["Be", 0.1338, 0.1548, 0.657], ["Be", 0.7656, 0.5304, 0.9484], ["O", 0.4925, 0.9794, 0.9624], ["O", 0.5602, 0.6571, 0.6849], ["Be", 0.8603, 0.9721, 0.8133], ["O", 0.824, 0.0002, 0.6868], ["O", 0.0106, 0.8713, 0.916], ["Be", 0.6665, 0.6523, 0.8114], ["O", 0.913, 0.0663, 0.7352], ["Be", 0.8178, 0.1178, 0.7557], ["Be", 0.2577, 0.2926, 0.7516], ["Be", 0.2472, 0.9912, 0.6611], ["O", 0.6924, 0.3794, 0.9626], ["Be", 0.5218, 0.8553, 0.95], ["Be", 0.1489, 0.1514, 0.8015], ["Be", 0.3029, 0.519, 0.751], ["Be", 0.3923, 0.8001, 0.8288], ["O", 0.5699, 0.491, 0.8703], ["O", 0.2742, 0.5445, 0.6865], ["Be", 0.1584, 0.1296, 0.8528], ["O", 0.1882, 0.3387, 0.9657], ["O", 0.3829, 0.7083, 0.6441], ["Be", 0.7182, 0.9904, 0.9045], ["Be", 0.0031, 0.0132, 0.9061], ["Be", 0.7193, 0.5575, 0.8835], ["Be", 0.4514, 0.8493, 0.8875], ["Be", 0.1577, 0.6652, 0.7495], ["Be", 0.668, 0.1372, 0.8583], ["O", 0.2197, 0.4666, 0.8165], ["Be", 0.3368, 0.4281, 0.8085], ["O", 0.0957, 0.9645, 0.7424], ["O", 0.0323, 0.7872, 0.8212], ["O", 0.6733, 0.8592, 0.9638], ["Ca", 0.5762, 0.8132, 0.7717], ["O", 0.248, 0.0636, 0.7936], ["Be", 0.5415, 0.4863, 0.7633], ["O", 0.1154, 0.1984, 0.772], ["O", 0.336, 0.3883, 0.9202], ["Be", 0.2774, 0.0574, 0.7585], ["O", 0.1286, 0.2984, 0.6433], ["O", 0.5196, 0.2964, 0.8195], ["O", 0.701, 0.7951, 0.7311], ["O", 0.9883, 0.3013, 0.6918], ["O", 0.8036, 0.0484, 0.7898], ["Be", 0.8425, 0.9983, 0.9517], ["Ca", 0.1896, 0.4964, 0.9328], ["O", 0.8706, 0.6673, 0.8705], ["Be", 0.6501, 0.6635, 0.6562], ["O", 0.8917, 0.2904, 0.7478], ["Be", 0.5987, 0.83, 0.8364], ["Be", 0.5859, 0.4516, 0.8347], ["O", 0.9704, 0.973, 0.9658], ["Ca", 0.7722, 0.4013, 0.7869], ["Ca", 0.552, 0.6229, 0.9274], ["O", 0.1707, 0.8415, 0.6455], ["Be", 0.6808, 0.0734, 0.8042], ["O", 0.6512, 0.6425, 0.7757], ["O", 0.3774, 0.6907, 0.9611], ["Ca", 0.5182, 0.2643, 0.7025], ["O", 0.6911, 0.8316, 0.6414], ["Be", 0.9857, 0.3187, 0.656], ["O", 0.348, 0.9101, 0.8899], ["Be", 0.92, 0.3065, 0.9467], ["Be", 0.0603, 0.3708, 0.7532], ["O", 0.3777, 0.4357, 0.7704], ["Be", 0.0236, 0.7986, 0.7484], ["O", 0.7294, 0.8188, 0.8244], ["O", 0.2796, 0.1369, 0.6445], ["O", 0.0231, 0.0325, 0.8233], ["O", 0.2058, 0.7261, 0.7174], ["Be", 0.9711, 0.1386, 0.6999], ["Be", 0.359, 0.0077, 0.8641], ["Be", 0.6766, 0.1724, 0.6584], ["O", 0.3338, 0.1879, 0.963], ["O", 0.6758, 0.1692, 0.6943], ["O", 0.6464, 0.295, 0.6457], ["O", 0.4182, 0.663, 0.7347], ["Be", 0.9973, 0.8436, 0.952], ["O", 0.1254, 0.1486, 0.8861], ["O", 0.3158, 0.1996, 0.7356], ["Be", 0.2015, 0.0828, 0.7119], ["Be", 0.5541, 0.6996, 0.7154], ["Be", 0.3348, 0.3386, 0.9526], ["O", 0.8725, 0.6873, 0.7359], ["O", 0.5575, 0.8622, 0.9135], ["O", 0.8542, 0.9946, 0.9166]]}, "definitions": "The barrier for holes is the channel's valence edge less the insulator's, and that for electrons is the insulator's conduction edge less the channel's. By our own rule, the glass's valence edge passes over one filled level for every 20 anions, which in oxides usually puts it 0.2 to 0.7 eV under the highest, and with nitrogen can put it further. Its conduction edge passes over up to as many empty levels that are spread over fewer than ten atoms.", "run_times": ["r²SCAN and HSE06 on the channel's crystal (8 atoms): 8 s on 16 vCPUs (Intel Xeon).", "melt, quench and vibrations of the glass with PET-MAD, 6 runs (146 atoms): 3,150 to 4,422 s each on 4 vCPUs (AMD EPYC).", "r²SCAN relaxation of the glass in the DFT code, 6 runs (146 atoms): 110 to 325 s each on 16 vCPUs (Intel Xeon).", "levels of the glass in the DFT code, once with HSE06 and twice with dielectric-dependent PBE0, 6 runs (146 atoms): 280 to 797 s each on 16 vCPUs (Intel Xeon).", "melt and quench of the insulator on the channel with PET-MAD, 10 runs (318 atoms): 688 to 2,479 s each on 16 vCPUs (AMD EPYC, Intel Xeon).", "r²SCAN relaxation of the stack in the DFT code, 10 runs (414 atoms): 169 to 435 s each on 16 vCPUs (Intel Xeon)."]}